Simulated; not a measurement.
{"material": "amorphous As₃₈Se₃₆Te₂₆", "nominal_atomic_percent": {"As": 38.0, "Se": 36.0, "Te": 26.0}, "how_its_cells_were_made": "A learned potential (a NEP) cooled 6 melts of about 100 atoms (starting temperature 1200 K) at 0.7 K/ps, under 0.3 GPa, and another, PET-MAD, annealed them. VASP, in r²SCAN+rVV10 without spin, then relaxed each glass's atoms and volume at 0 K. The melts were cooled under a load, which was chosen to bring six trial glasses near their measured densities. So fast a quench leaves more disorder than a real glass has, and the composition may really crystallise or unmix.", "cell": "Number 4 of 6. One cell's values scatter about the glass's.", "atoms_in_the_cell": {"As": 38, "Se": 36, "Te": 26}, "structure": {"method": "A learned potential's quench, last relaxed in r²SCAN+rVV10 by our DFT code.", "cubic_cell_side_angstrom": 14.557, "positions_angstrom": {"As": [[7.78, 11.92, 9.11], [13.24, 11.7, 6.94], [2.15, 10.68, 5.57], [1.45, 5.57, 6.63], [13.1, 9.92, 10.1], [9.12, 6.66, 4.81], [7.39, 4.05, 6.97], [1.9, 4.42, 4.45], [13.13, 2.6, 0.28], [9.26, 8.4, 6.6], [3.45, 0.02, 14.27], [14.51, 0.38, 8.2], [10.21, 14.07, 1.86], [1.41, 3.06, 12.85], [7.28, 5.73, 0.36], [1.34, 7.39, 2.92], [14.17, 9.16, 3.41], [2.37, 14.48, 1.91], [10.81, 9.23, 13.01], [7.49, 12.77, 14.05], [6.4, 6.34, 6.79], [9.14, 2.41, 0.6], [8.55, 10.41, 10.93], [4.46, 13.3, 7.89], [1.5, 9.19, 11.22], [1.86, 2.18, 5.46], [10.41, 4.67, 12.58], [4.48, 2.86, 2.02], [14.02, 4.45, 4.01], [7.46, 11.61, 1.66], [10.51, 7.09, 1.37], [11.53, 10.47, 8.22], [3.28, 8.07, 8.34], [4.2, 11.2, 10.97], [6.93, 0.84, 8.51], [3.14, 2.59, 9.58], [9.3, 5.88, 9.6], [14.23, 1.12, 11.84]], "Se": [[12.14, 1.26, 13.12], [7.01, 13.76, 10.36], [1.56, 4.06, 10.69], [8.16, 7.63, 1.56], [11.15, 3.66, 1.21], [7.62, 4.09, 9.38], [4.61, 2.11, 11.51], [2.68, 7.6, 6.08], [11.6, 8.35, 7.06], [1.07, 11.12, 3.47], [5.42, 1.17, 0.53], [0.28, 9.87, 6.89], [0.09, 14.27, 1.1], [14.02, 4.35, 13.31], [1.3, 7.46, 9.55], [11.23, 6.91, 3.69], [11.1, 4.37, 10.32], [2.02, 11.16, 9.93], [0.67, 2.82, 7.41], [9.93, 12.88, 14.29], [13.82, 6.13, 5.74], [8.78, 6.41, 11.88], [3.88, 9.0, 11.83], [11.98, 11.11, 11.99], [0.43, 13.41, 12.18], [7.13, 10.63, 12.89], [8.05, 13.66, 2.81], [13.83, 9.24, 1.0], [12.17, 7.66, 10.33], [7.73, 3.93, 1.91], [14.29, 5.8, 2.05], [8.79, 2.85, 12.83], [2.12, 2.33, 1.83], [13.03, 1.46, 9.79], [4.1, 12.25, 14.34], [13.49, 12.72, 9.06]], "Te": [[10.21, 14.09, 6.37], [12.74, 7.47, 12.81], [4.71, 5.89, 8.79], [5.22, 8.27, 3.41], [11.86, 12.61, 3.42], [7.1, 8.44, 10.03], [2.18, 0.21, 10.0], [6.69, 13.78, 6.46], [9.87, 4.56, 6.22], [5.43, 10.72, 8.59], [3.21, 5.5, 13.19], [6.41, 10.16, 5.08], [13.48, 0.23, 3.77], [5.41, 5.66, 4.49], [9.47, 1.43, 8.31], [4.87, 11.69, 2.16], [2.52, 13.23, 6.14], [1.99, 8.47, 0.64], [4.37, 2.52, 6.24], [12.39, 1.25, 6.28], [4.71, 6.8, 0.69], [13.83, 12.26, 14.09], [5.29, 1.25, 3.96], [5.54, 4.36, 12.18], [9.14, 10.31, 4.78], [10.99, 9.68, 1.09]]}}, "density": {"method": "The volume that VASP's r²SCAN+rVV10 gave after the learned potential's quench.", "known_error": "It was about 4% under the measured density in 32 chalcogenide glasses and films.", "g_per_cm3": 4.85}, "thermal_conductivity": {"method": "Calculated by the harmonic theory of Allen and Feldman, in r²SCAN+rVV10 without spin, by our plane-wave PAW DFT code. That relaxed the cell's atoms again at its volume, to 0.003 eV/Å, and found its force constants by perturbation theory, at 300 eV and Γ. They were interpolated to 4×4×4 wavevectors, with the long-ranged forces of the Born charges. A mode's diffusivity sums its couplings to the others by the heat flux, and we gave that sum's delta function a Gaussian's standard deviation of 0.34 meV, which is four spacings of the lower half of the modes. The modes have Bose–Einstein statistics, and the structure is frozen at every temperature. Anharmonicity, the long free paths of sound waves, any electrons' heat and a film's interfaces are left out.", "known_error": "It usually reads low, and it failed its check on changes. For about 35 chalcogenide glasses and films at room temperature, it gave a median of about 0.75 of the measured value, and 0.6 to 1.15 for eight in ten. Most bulk selenides read about 0.7, as did Ge₂Sb₂Te₅, the best-measured film, while one laboratory's films and two Te-rich glasses mostly read high. It followed the changes among bulk Ge–Ga–Se glasses, but among like tellurides it did worse than assuming none. Other temperatures are unchecked, and many such glasses soften or crystallise below 600 K.", "at_300_k_w_per_m_k": 0.137, "along_x_y_and_z_at_300_k_w_per_m_k": [0.142, 0.132, 0.137], "by_temperature_w_per_m_k": {"100 K": 0.126, "150 K": 0.132, "200 K": 0.135, "250 K": 0.136, "300 K": 0.137, "400 K": 0.138, "500 K": 0.138, "600 K": 0.138}}, "dielectric_response": {"method": "Perturbation theory in r²SCAN+rVV10 by our DFT code, on one shifted k-point, with the ions' part from the harmonic modes at Γ. One soft mode can dominate that part in a cell.", "known_error": "These weren't checked against measurements, and defect levels in a quenched cell's gap can inflate them. In 99 chalcogenide cells the electronic constant was a median 6% above that of a method in VASP, and the static one 9%. In this cell, the program warned that the k-points may be too few for this response.", "electronic_dielectric_constant": 13.4, "static_dielectric_constant": 29.5, "mean_born_charges_e": {"As": 1.41, "Se": -1.17, "Te": -0.43}}, "run_times": ["r²SCAN+rVV10 relaxation, perturbation theory with a field and Allen–Feldman sums in our DFT code (100 atoms): 1,209 s on 16 vCPUs (AMD EPYC)."]}